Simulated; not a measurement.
{"formula": "C8H12BrNO3", "space_group": "P1", "property": "spin–orbit splittings at the band edges", "method": {"name": "r²SCAN with spin–orbit coupling", "program": "dft", "known_error": "In our tests on 11 semiconductors with no atom heavier than tellurium, r²SCAN's split-off energies were typically 5% under the measured ones (in Carrier and Wei, arXiv:cond-mat/0403409), while its gaps are usually too narrow, and its spin splittings have had only one test against measurement (Sakano et al., arXiv:1205.3005)."}, "notes": ["The bands, and so the gap, were made self-consistent with spin–orbit coupling, with no atom moved.", "Coordinates of k are in the reciprocal axes of the conventional cell.", "The remaining notes are on the crystal's structure and ground state.", "In a crystal of molecules, the gap in r²SCAN+rVV10 was typically 35 to 45% narrower than by G₀W₀ in our tests."], "structure": {"cell": {"a": 5.573, "b": 7.359, "c": 12.335, "alpha": 101.53, "beta": 102.06, "gamma": 103.22}, "sites": [["C", "1a", 0, 0, 0], ["C", "1a", -0.0093, 0.4763, 0.6707], ["C", "1a", 0.0681, 0.4826, 0.3929], ["C", "1a", 0.1181, 0.4223, 0.5048], ["C", "1a", 0.1178, 0.104, 0.1235], ["C", "1a", 0.1264, 0.6966, 0.4044], ["C", "1a", 0.1846, 0.4248, 0.7567], ["C", "1a", 0.5233, 0.0228, 0.7862], ["C", "1a", 0.5635, 0.8484, 0.176], ["C", "1a", 0.6246, 0.2937, 0.9662], ["C", "1a", 0.659, 0.1013, 0.9129], ["C", "1a", 0.6874, 0.2689, 0.3936], ["C", "1a", 0.7477, 0.8626, 0.001], ["C", "1a", 0.7838, 0.8441, 0.1237], ["C", "1a", 0.8518, 0.6058, 0.7261], ["C", "1a", 0.8799, 0.2562, 0.4929], ["H", "1a", -0.0122, 0.7415, 0.7798], ["H", "1a", 0.0355, 0.7669, 0.4636], ["H", "1a", 0.0804, 0.7303, 0.3223], ["H", "1a", 0.0885, 0.3412, 0.807], ["H", "1a", 0.1286, 0.9275, 0.9651], ["H", "1a", 0.1641, 0.4159, 0.3341], ["H", "1a", 0.2879, 0.3384, 0.7124], ["H", "1a", 0.286, 0.228, 0.1599], ["H", "1a", 0.2975, 0.3831, 0.5227], ["H", "1a", 0.3208, 0.5566, 0.8151], ["H", "1a", 0.3211, 0.0165, 0.772], ["H", "1a", 0.4218, 0.2832, 0.9538], ["H", "1a", 0.4857, 0.1905, 0.3646], ["H", "1a", 0.4956, 0.9739, 0.1693], ["H", "1a", 0.5387, 0.8778, 0.7543], ["H", "1a", 0.6077, 0.1153, 0.737], ["H", "1a", 0.6105, 0.8374, 0.264], ["H", "1a", 0.7061, 0.4015, 0.9247], ["H", "1a", 0.6942, 0.7224, 0.9385], ["H", "1a", 0.7185, 0.3397, 0.0581], ["H", "1a", 0.7139, 0.6357, 0.6601], ["H", "1a", 0.751, 0.5339, 0.7795], ["H", "1a", 0.8471, 0.7167, 0.1326], ["H", "1a", 0.9167, 0.115, 0.4807], ["O", "1a", 0.0703, 0.0579, 0.2992], ["O", "1a", 0.1097, 0.569, 0.5969], ["O", "1a", 0.5692, 0.9677, 0.9759], ["O", "1a", 0.675, 0.4343, 0.2521], ["O", "1a", 0.8069, 0.3029, 0.5971], ["O", "1a", 0.9266, 0.1161, 0.9275], ["N", "1a", 0.0072, 0.0177, 0.19], ["N", "1a", 0.7854, 0.3907, 0.3405], ["Br", "1a", 0.2759, 0.6212, 0.0914], ["Br", "1a", 0.494, 0.8123, 0.4705]], "relaxed_in": "r²SCAN+rVV10", "starting_structure": "a measured one from the Crystallography Open Database"}, "values": {"r²SCAN_gap_without_the_coupling_eV": 3.55, "r²SCAN_gap_with_the_coupling_eV": 3.55, "valence_top_at": "zone-boundary point k = (0.5, 0, 0)", "conduction_bottom_at": "zone-boundary point k = (0.5, −0.5, 0)", "valence_spin_splitting_meV": 0, "valence_spin_splitting_coefficient_α_eV_Å": "under 0.05", "conduction_spin_splitting_meV": 0, "conduction_spin_splitting_coefficient_α_eV_Å": "under 0.05"}, "ground_state": {"method": "r²SCAN+rVV10", "program": "dft", "energy_above_hull_meV_per_atom": 326, "magnetic_order": "none"}, "notes_on_the_results": {"notes": ["Without the coupling, neither edge is a threefold level that lies clear of the other bands, so no split-off energy is given.", "Spins at the valence edge: the band's two branches lie within 1 meV of each other. Near the zone-boundary point k = (0.5, 0, 0) they have no splitting that is linear in k, or one with a coefficient under 0.05 eV Å. The fit gives about 0.005, which is too small to be resolved here.", "Spins at the conduction edge: the band's two branches lie within 1 meV of each other. Near the zone-boundary point k = (0.5, −0.5, 0) they have no splitting that is linear in k, or one with a coefficient under 0.05 eV Å. The fit gives about 0.016, which is too small to be resolved here.", "The remaining notes are on the crystal's structure and ground state.", "Its volume ends 6% smaller than in the measured structure from which it began. The calculation leaves out thermal and zero-point expansion."]}, "run_times": {"this_property": ["r²SCAN single point, 2 runs (50 atoms): 10 s (24 k-points) and 24 s (105 k-points) on 16 vCPUs.", "r²SCAN single point with band energies, 2 runs (50 atoms, 24 k-points): 16 s (bands at 29 k-points) and 32 s (bands at 111 k-points) on 16 vCPUs (AMD EPYC).", "r²SCAN+SOC single point with band energies (50 atoms, 24 k-points, with a search for the band edges over many further k-points): 86 s on 16 vCPUs (AMD EPYC).", "Together these used 45 vCPU-minutes."]}}